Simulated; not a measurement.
{"formula": "YAcNpO6", "space_group": "P-31c", "property": "relaxed structure and formation energy", "method": {"name": "r²SCAN+U (U = 1 eV on Np)", "program": "dft", "known_error": "On 18 oxides and halides of Np and Pu in our tests, each left out of the fit of its elements' energies, it missed measured formation enthalpies by 0.04 eV per atom on average, but, partly against estimated enthalpies, it put some halides 0.05 to 0.27 too low."}, "notes": ["A learned potential took the relaxation's first steps, and DFT finished it. No distortion of lower symmetry was looked for, except any that an order of spins or orbitals brings, so the crystal may be unstable against one.", "The values with spin–orbit coupling rest on a further run, with no atom moved and the spins started along c. All the others leave it out.", "The hull is built from a list of measured and predicted phases of these elements, in the same method. Most of those were relaxed by a learned potential and then loosely by DFT, which in a few left the potential's cell as it was.", "The energies of the metals with a U, and of O₂, F₂ and Cl₂, each have a shift that is fitted to measured formation enthalpies.", "The formation energy is relative to hcp Y (ferromagnetic in r²SCAN, unlike the real metal; the moments lower that metal by about 40 meV per Y atom), fcc Ac, Np's fitted energy and O₂'s fitted energy.", "Our list of phases has no other structure of this formula, so none was compared.", "The moments on neptunium are the spins alone, without the orbital moment, which opposes the spin and is usually as large or larger. The real moments on neptunium, and their order, may be quite different, or they may vanish.", "Actinium and neptunium have no stable isotopes, so this crystal is radioactive.", "The formation energy isn't corrected for spin–orbit coupling.", "In our tests on NpO₂ and PuO₂, the gap in r²SCAN+U was 0.9 to 1.4 eV too narrow (against the measured gaps in McCleskey et al., J. Appl. Phys. 113, 013515, 2013).", "With spin–orbit coupling a gap in r²SCAN+U is usually too narrow, so it needn't be nearer the real one than the gap without.", "r²SCAN+U can choose the wrong magnetic order, or give one to a crystal that really has none."], "caution": "Some of these results are doubtful; see the notes after them.", "structure": {"cell": {"a": 5.806, "c": 10.249}, "sites": [["Y", "2c", "1/3", "2/3", 0.25], ["Ac", "2b", 0, 0, 0], ["Np", "2d", "2/3", "1/3", 0.25], ["O", "12i", 0.0247, 0.3741, 0.6416]], "relaxed_in": "r²SCAN+U (U = 1 eV on Np)", "before_relaxation": {"source": "a calculated one from the Alexandria database", "space_group": "P-31c", "cell": {"a": 5.837, "c": 10.308}, "sites": [["Y", "2c", "1/3", "2/3", 0.25], ["Ac", "2b", 0, 0, 0], ["Np", "2d", "2/3", "1/3", 0.25], ["O", "12i", 0.0257, 0.3731, 0.6414]]}}, "values": {"formation_energy_eV_per_atom": -3.502, "energy_above_hull_meV_per_atom": 9, "band_gap_eV": 2.85, "gap_is_direct": false, "least_direct_gap_eV": 2.87, "density_g_per_cm3": 7.2, "volume_Å3_per_atom": 16.62, "magnetic_order": "ferromagnetic", "kind_of_order_is_decided_in_this_method": false, "net_moment_μB_per_formula_unit": 1.0, "band_gap_with_spin_orbit_eV": 2.56, "dimensions_of_bonding": 3, "is_polar": false, "nearest_neighbours_Å": {"Np–O": 2.07, "Y–O": 2.26, "Ac–O": 2.56}, "neighbours": {"Y": "6 O at 2.26 Å [YO₆ octahedron, angles 75 to 98°]", "Ac": "6 O at 2.56 Å [AcO₆ octahedron]", "Np": "6 O at 2.07 Å [NpO₆ octahedron, angles 83 to 94°]", "O": "1 Np at 2.07 Å, 1 Y at 2.26 Å and 1 Ac at 2.56 Å"}, "shortest_distances_of_other_pairs_Å": {"Y–Np": 3.35}, "lowest_mixture_of_other_formulas": [{"formula": "AcNpO4", "space_group": "C2/c", "share_of_atoms": 0.533, "formation_energy_eV_per_atom": -3.576, "structure_is_from": "our own calculations"}, {"formula": "Y6NpO12", "space_group": "R-3", "share_of_atoms": 0.352, "formation_energy_eV_per_atom": -3.826, "structure_is_by_analogy": true}, {"formula": "Ac6NpO12", "space_group": "R-3", "share_of_atoms": 0.07, "formation_energy_eV_per_atom": -3.66, "structure_is_from": "Alexandria"}, {"formula": "O2", "share_of_atoms": 0.044}], "energy_above_that_mixture_meV_per_atom": 9}, "notes_on_the_results": {"notes": ["The lowest orders that were compared lie within 1 meV per magnetic atom of each other, so in this method the crystal would order only below about 10 K, if at all, unless other pairs of spins couple more strongly.", "Through its 6 O, Y shares edges with 3 Np, and corners with 6 Ac. Through its 6 O, Ac shares corners with 6 Y and 6 Np. Through its 6 O, Np shares edges with 3 Y, and corners with 6 Ac.", "The relaxed crystal is itself among the listed phases, one from Alexandria.", "The magnetic order is undecided, since the lowest states are too close to rank with confidence.", "The gap depends on the order: in r²SCAN+U and on the same k-points, another state, with opposed spins and no net moment, has a gap that is 0.09 eV wider.", "Occupations of the f shells' natural orbitals, out of 1 for each spin, with U = 1 eV on Np: Np, majority 0.99, 0.38, 0.36 × 2, 0.13 × 3 and minority 0.28, 0.25 × 2, 0.13, 0.12 × 2, 0.01. These 5f orbitals are found without spin–orbit coupling, which would mix them, so the real states are combinations of them.", "The electrons with a U may settle in several states, and this is the lowest that a search found in this cell.", "The band gap is indirect, from Γ to M. Both edges of the gap belong to the majority spin. The least direct gap within one spin lies at Γ."]}, "run_times": {"relaxation_and_ground_state": ["The learned potential PET-OMat, first guess at the structure, which DFT may not use (18 atoms): 11 s on 4 vCPUs (AMD EPYC).", "r²SCAN+U single point, 8 runs (18 atoms): from 8 s (48 k-points, light settings) to 61 s (48 k-points, spin-polarised) on 4 vCPUs, summing to 3.6 min.", "r²SCAN+U single point, 7 runs (spin-polarised): from 20 s (36 atoms, 32 k-points, light settings) to 71 s (36 atoms, 24 k-points, light settings) on 16 vCPUs, summing to 5.5 min.", "r²SCAN+U search for the lowest filling of the orbitals, 2 runs (18 atoms, 12 k-points, spin-polarised, light settings): 26 to 70 s each on 4 vCPUs.", "r²SCAN+U relaxation (18 atoms, 48 k-points, spin-polarised, 5 steps): 67 s on 16 vCPUs (Intel Xeon).", "r²SCAN+U single point with band energies, 2 runs (18 atoms, 196 k-points, spin-polarised): 47 s (bands at 40 k-points) and 49 s (bands at 21 k-points) on 16 vCPUs (Intel Xeon).", "r²SCAN+U single point with band energies (18 atoms, 32 k-points, bands at 11 k-points, spin-polarised): 62 s on 4 vCPUs (Intel Xeon).", "r²SCAN+U+SOC single point with band energies, 2 runs (18 atoms, 32 k-points): 2.2 min (bands at 11 k-points) and 5.0 min (with a search for the band edges over many further k-points) on 16 vCPUs (Intel Xeon).", "Together these used 4.5 vCPU-hours."]}}